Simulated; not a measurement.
{"formula": "SrCuAs", "space_group": "P6_3/mmc", "property": "dielectric response", "method": {"name": "r²SCAN perturbation theory, at 0 K", "program": "dft"}, "notes": ["Our six compounds of Cu had electronic permittivities 15 to 38% too high.", "The indices and the reflectance, at normal incidence, hold well below the gap and above the vibrations, and the polarisability is by Clausius and Mossotti's relation. A single permittivity is a mean over directions, and the single index and the reflectance follow from the mean electronic permittivity. The principal indices are listed lowest first, and the birefringence is their spread.", "Tensors have x along a and y in the plane of a and b, and a Born tensor is that of the atom at its site's listed position, with a row for each direction of the field.", "The listed frequencies are harmonic, at Γ and transverse, with each degenerate set given once. Stability away from Γ wasn't calculated."], "caution": "Some of these results are doubtful; see the notes after them.", "structure": {"cell": {"a": 4.248, "c": 8.566}, "sites": [["Sr", "2a", 0, 0, 0], ["Cu", "2c", "1/3", "2/3", 0.25], ["As", "2d", "1/3", "2/3", 0.75]], "relaxed_in": "r²SCAN", "starting_structure": "a calculated one from the Materials Project"}, "values": {"static_permittivity": 18.3, "electronic_permittivity": 11.8, "ionic_permittivity": 6.52, "refractive_index": 3.44, "principal_refractive_indices": [2.922, 3.666, 3.666], "birefringence": 0.744, "reflectance_below_the_gap": 0.302, "electronic_polarisability_Å3_per_formula_unit": 12.5, "static_permittivity_tensor": [[19.2, 0, 0], [0, 19.2, 0], [0, 0, 16.5]], "electronic_permittivity_tensor": [[13.4, 0, 0], [0, 13.4, 0], [0, 0, 8.54]], "born_charges_e": [{"site": "Sr", "mean": 2.48, "tensor": [[2.22, 0, 0], [0, 2.22, 0], [0, 0, 3.01]]}, {"site": "Cu", "mean": 0.43, "tensor": [[0.83, 0, 0], [0, 0.83, 0], [0, 0, -0.36]]}, {"site": "As", "mean": -2.92, "tensor": [[-3.05, 0, 0], [0, -3.05, 0], [0, 0, -2.65]]}], "infrared_active_frequencies_cm-1": [121, 123, 138, 196], "permittivity_that_each_adds": [0.4, 2.34, 2.25, 1.52], "other_optical_frequencies_cm-1": [81, 97, 110, 139, 169, 199], "highest_polar_longitudinal_frequency_cm-1": 215}, "ground_state": {"method": "r²SCAN", "program": "dft", "energy_above_hull_meV_per_atom": 0, "magnetic_order": "none"}, "notes_on_the_results": {"notes": ["The k-mesh may be coarse for the vibrations. It wasn't refined further, since a small error in their forces would change the static permittivity by under 4%.", "The least direct gap is only 0.60 eV in r²SCAN, whose gaps are usually too narrow, so the electronic permittivity and the figures that follow from it may be too large. In our tests r²SCAN's ε∞ was 7% above measurement in GaAs, but 29% in Cu₂O, whose band edge has d states.", "Of the 6.52 that the ions add to the mean permittivity, 2.34 comes from the vibration at 123 cm⁻¹ (kinetic energy 61% Sr, 25% Cu and 15% As), 2.25 from that at 138 cm⁻¹ (61% Sr, 24% As and 15% Cu) and 1.52 from that at 196 cm⁻¹ (52% As and 47% Cu). The lowest vibration that adds 0.1 or more is at 121 cm⁻¹ (57% Cu and 43% As), and adds 0.40. The polar vibrations' mean frequency, weighted by what each adds and taken over inverse squares, is 138 cm⁻¹.", "The lowest optical vibration's kinetic energy is 53% Cu and 47% As, and the highest one's 53% As and 47% Cu.", "With so narrow a gap the electronic permittivity can be far off.", "The structure's symmetry forbids piezoelectricity.", "The remaining notes are on the crystal's structure and ground state.", "In r²SCAN, a gap as narrow as this crystal's is often half the real one, or less."], "on_the_method": {"known_error": "In our tests against measurements, in r²SCAN, electronic permittivities over 5, in transition metals' compounds, were typically 16% too high (12 crystals), and static ones under 20 in those compounds were 13% off (10, mostly measured at room temperature)."}}, "run_times": {"this_property": ["r²SCAN DFPT Γ-point phonons, permittivity and Born charges with their ground state (6 atoms, 405 k-points, 405-point k-mesh for the density and further k-points of its own for the field's response): 66 s on 16 vCPUs (AMD EPYC)."]}}